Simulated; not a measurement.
{"title": "Infrared bands before and after a step. B₂H₆(g) → BH₃* + BH₃(g), at two bonded surface atoms (bare Ge and bare Ge) on otherwise H-covered Ge(110)", "sort": "dissociative adsorption", "process": "epitaxy on Ge from the vapour, or its doping, pretreatment or contamination", "equation": "B₂H₆(g) → BH₃* + BH₃(g)", "surface": "H-covered Ge(110): unreconstructed. Each dangling bond bears H, except at the reacting site. The site is two bonded surface atoms (Ge and Ge), which are bare. What it costs to uncover a site isn't counted. In the equation, * marks a group on the surface.", "molecules": ["diborane"], "series": [{"series": "dissociative adsorption, as the crystal changes (reaction: B₂H₆(g) → BH₃* + BH₃(g); face: (110); cover of the other sites: H; site: two bonded surface atoms)", "what_changes": "the crystal", "here": "Ge, at two bonded surface atoms (bare Ge and bare Ge)"}, {"series": "dissociative adsorption, as the reaction changes (crystal: Ge; face: (110); cover of the other sites: H; at two bonded surface atoms (bare Ge and bare Ge))", "what_changes": "the reaction", "here": "B₂H₆(g) → BH₃* + BH₃(g)"}, {"series": "dissociative adsorption, as the face changes (reaction: B₂H₆(g) → BH₃* + BH₃(g); crystal: Ge; cover of the other sites: H)", "what_changes": "the face", "here": "(110), at two bonded surface atoms (bare Ge and bare Ge)"}], "method": {"structures": "The slab has 5 atomic layers, and was built at the bulk's r²SCAN+rVV10 lattice constants. Its lowest layer is held, as is the underside's ending of H. The top's reconstruction and cover were chosen, and weren't tested against others. A learned potential (or in a few steps a rule) proposed the step's product, and r²SCAN+rVV10 in our DFT code relaxed it and the surface before the step. Lower forms may exist. The periodic cell is 12.00 by 11.31 Å at 90°, with about 10 Å of vacuum along z. For this record each method relaxed all but the 24 held atoms again, in that same cell, by our quasi-Newton optimiser on VASP's forces, to 0.015 eV/Å unless a doubt says otherwise.", "dft": "Plane-wave PAW DFT in VASP 6.6.1, with a cutoff of 520 eV, a 2×2 mesh of k-points shifted from Γ by 0.5 and 0.5 of a step, Gaussian smearing of 0.02 eV, a dipole correction, and no spin unless a note says so. The slab's Ge has no semicore shells, but for some or all of the atoms that move. A value is r²SCAN+rVV10's unless it names another method.", "vibrations": "Each method's force constants are from central differences of its forces, at ±0.03 Å, or ±0.015 Å for an H on C, N, O, F or another H. Only the atoms whose positions are listed move: the added and the reacting groups, some other groups whose bond to H the step stretches, shortens or turns, and some of the atoms that hold them. The others are held in place, and atoms that a translation of the slab relates share their constants.", "bands": "A band gathers nearby modes with one assignment, and gives their summed intensity and their mean wavenumber, weighted by the intensities of r²SCAN+rVV10's modes. Another method's modes, and those with every moving H replaced by D, are matched by overlap, and left out where that is poor. Modes under 300 cm⁻¹ aren't given, nor the slab's own, nor most that are dark because like groups move out of phase. A band's coupling is the kinetic energy that the held neighbours would have as free masses, as a share of its own. It's stated from 4%, where the band is less sure, and the band is left out from 8%, or from 30% for a ligand's own motion. Some that are given still lie among the slab's own phonons, and would mix with them.", "assignments": "Our code makes the assignments, by each bond's share of the potential energy and the bends' kinetic energies. Shares are rough for bends, and for bonds in a ring or a bridge, so a name with a share under half is unsure too. “On” lists a group's bonded neighbours, and a dash says nothing of a bond's order. Symmetric and antisymmetric compare a bridge's bonds to like atoms, and otherwise the like bonds of the atom that is named first. A force constant is the Cartesian one between the bond's two atoms, along the bond, and not a valence one.", "intensities": "An intensity is the usual double-harmonic one, per mole of cells, for only the named directions of the field. The normal one is from the slope of the whole cell's dipole, so it includes the slab's screening, and is that for a field in the vacuum. That slope is found from the forces in fields of ±0.1 V/Å. No in-plane one is given for a structure with spin, a gap under 0.5 eV or Born charges that failed our checks, where a band that looks weak may be strong for a field along the surface.", "anharmonicity": "“With anharmonicity” is an estimate for stretches of H, which takes each bond as a Morse oscillator whose exponent is from DFT's forces at ±0.06 Å, with one exponent for all of a carbon's H. It's rough for hydrogen-bonded groups."}, "known_errors": ["Against 31 measured bands of groups on semiconductors, r²SCAN+rVV10's wavenumbers (with anharmonicity for stretches of H, and otherwise harmonic) are a median 0.6% off, or 12 cm⁻¹, with 12 too high. 30 are within 6%, and the worst is 7% off. Of 23 differences of 20 cm⁻¹ or more between like bands, 23 have the right sign, and their median error is 30%. That passed our marks, which were a median of 2.5%, nine in ten within 6%, four signs in five, and differences to 50%.", "Intensities weren't checked on surfaces. In 21 measured bands of 8 small gases, r²SCAN+rVV10's are a median 18% off, and lie between 0.7 and 1.6 times the measured ones, which are themselves unsure by 10 to 20%.", "On 10 structures, letting one more shell of atoms move moved the bands above 1200 cm⁻¹ by a median of under 0.1% (at most 0.9%), and moved or split the lower ones by a median 0.7% (at most 7.4%). The former's intensities of over 10 km/mol changed by a median of under 1% (at most 87%).", "On 10 structures, a cutoff of 800 eV with finer grids (or on a metal a finer k-mesh and semicore shells) moved the bands above 1200 cm⁻¹ by a median 0.4% (at most 0.9%), and moved or split the lower ones by a median 0.2% (at most 2.1%). The former's intensities of over 10 km/mol changed by a median 3% (at most 25%).", "Wavenumbers are unscaled, and are for this one structure at rest, with its periodic images moving in phase. Overtones, Fermi resonances, line widths, temperature, other conformers and sites, and coupling to groups that are held are all left out."], "before_the_step": {"moving_atoms": "Ge₂H₂", "modes_given": "6 of 12", "bands": [{"assignment": "Ge–H stretch of GeH on three Ge", "at": "Ge5 Ge7", "modes": 2, "harmonic_per_cm": {"r²SCAN+rVV10": 2034, "rev-vdW-DF2": 1935, "PBEsol": 1969}, "range_per_cm": [2021, 2048], "with_anharmonicity_per_cm": 1953, "harmonic_with_D_per_cm": 1448, "bond_Å": {"r²SCAN+rVV10": 1.547, "rev-vdW-DF2": 1.563, "PBEsol": 1.555}, "force_constant_eV_per_Å2": 14.6}, {"assignment": "bend of GeH on three Ge", "at": "Ge5 Ge7", "modes": 4, "harmonic_per_cm": {"r²SCAN+rVV10": 575, "rev-vdW-DF2": 543, "PBEsol": 541}, "range_per_cm": [540, 588], "harmonic_with_D_per_cm": 410}], "agreement": "rev-vdW-DF2's wavenumbers lie a mean 5.2% below r²SCAN+rVV10's. PBEsol's wavenumbers lie a mean 4.6% below r²SCAN+rVV10's.", "positions_Å": "Ge5 5.95 4.33 13.97; Ge7 0.06 5.66 13.92; H76 6.06 3.37 15.19; H78 0.10 6.58 15.16"}, "after_the_step": {"moving_atoms": "BGe₄H₅", "modes_given": "17 of 30", "bands": [{"assignment": "antisymmetric B–H stretch of BH₂ on two Ge", "at": "B83", "modes": 1, "harmonic_per_cm": {"r²SCAN+rVV10": 2653, "rev-vdW-DF2": 2591, "PBEsol": 2584}, "with_anharmonicity_per_cm": 2551, "harmonic_with_D_per_cm": 1988, "normal_intensity_km_per_mol": {"r²SCAN+rVV10": 1.4, "rev-vdW-DF2": 2.6, "PBEsol": 1.8}, "bond_Å": {"r²SCAN+rVV10": 1.192, "rev-vdW-DF2": 1.201, "PBEsol": 1.206}, "force_constant_eV_per_Å2": 22.0}, {"assignment": "symmetric B–H stretch of BH₂ on two Ge", "at": "B83", "modes": 1, "harmonic_per_cm": {"r²SCAN+rVV10": 2538, "rev-vdW-DF2": 2483, "PBEsol": 2471}, "with_anharmonicity_per_cm": 2436, "harmonic_with_D_per_cm": 1829, "normal_intensity_km_per_mol": {"r²SCAN+rVV10": 20, "rev-vdW-DF2": 13, "PBEsol": 12}, "bond_Å": {"r²SCAN+rVV10": 1.194, "rev-vdW-DF2": 1.202, "PBEsol": 1.207}, "force_constant_eV_per_Å2": 21.8}, {"assignment": "Ge–H stretch of GeH on three Ge", "at": "Ge5 Ge7", "modes": 2, "harmonic_per_cm": {"r²SCAN+rVV10": 2056, "rev-vdW-DF2": 1952, "PBEsol": 1988}, "range_per_cm": [2045, 2069], "with_anharmonicity_per_cm": 1975, "harmonic_with_D_per_cm": 1464, "bond_Å": {"r²SCAN+rVV10": 1.542, "rev-vdW-DF2": 1.56, "PBEsol": 1.551}, "force_constant_eV_per_Å2": 14.9}, {"assignment": "symmetric stretch of H on B and Ge", "at": "H86", "modes": 1, "harmonic_per_cm": {"r²SCAN+rVV10": 1579, "rev-vdW-DF2": 1889, "PBEsol": 1761}, "harmonic_with_D_per_cm": 1143}, {"assignment": "antisymmetric stretch of H on B and Ge", "at": "H86", "share_percent": 75, "modes": 1, "harmonic_per_cm": {"r²SCAN+rVV10": 1393, "rev-vdW-DF2": 1188, "PBEsol": 1272}, "harmonic_with_D_per_cm": 990}, {"assignment": "scissor of BH₂ on two Ge", "at": "B83", "modes": 1, "harmonic_per_cm": {"r²SCAN+rVV10": 1060, "rev-vdW-DF2": 1027, "PBEsol": 1005}, "harmonic_with_D_per_cm": 788}, {"assignment": "twist of BH₂ on two Ge", "at": "B83", "share_percent": 44, "mixed_with": "wag of H on B and Ge (43%)", "modes": 1, "harmonic_per_cm": {"r²SCAN+rVV10": 955, "rev-vdW-DF2": 964, "PBEsol": 917}, "harmonic_with_D_per_cm": 691, "normal_intensity_km_per_mol": {"r²SCAN+rVV10": 0.7, "rev-vdW-DF2": 3.2, "PBEsol": 0.9}}, {"assignment": "wag of BH₂ on two Ge", "at": "B83", "modes": 1, "harmonic_per_cm": {"r²SCAN+rVV10": 705, "rev-vdW-DF2": 629, "PBEsol": 661}, "harmonic_with_D_per_cm": 528, "normal_intensity_km_per_mol": {"r²SCAN+rVV10": 1.2, "rev-vdW-DF2": 0.0, "PBEsol": 0.0}}, {"assignment": "rock of BH₂ on two Ge", "at": "B83", "share_percent": 62, "mixed_with": "twist of BH₂ on two Ge (33%)", "modes": 1, "harmonic_per_cm": {"r²SCAN+rVV10": 619, "rev-vdW-DF2": 590, "PBEsol": 577}, "harmonic_with_D_per_cm": 466, "normal_intensity_km_per_mol": {"r²SCAN+rVV10": 0.2, "rev-vdW-DF2": 0.0, "PBEsol": 0.1}}, {"assignment": "bend of GeH on three Ge", "at": "Ge5 Ge7", "modes": 4, "harmonic_per_cm": {"r²SCAN+rVV10": 578, "rev-vdW-DF2": 548, "PBEsol": 542}, "range_per_cm": [562, 587], "harmonic_with_D_per_cm": 414, "normal_intensity_km_per_mol": {"r²SCAN+rVV10": 1.7, "rev-vdW-DF2": 2.2, "PBEsol": 1.4}}, {"assignment": "wag of H on B and Ge", "at": "H86", "share_percent": 41, "mixed_with": "rock of BH₂ on two Ge (23%); twist of BH₂ on two Ge (18%)", "modes": 1, "harmonic_per_cm": {"r²SCAN+rVV10": 446, "rev-vdW-DF2": 379}, "harmonic_with_D_per_cm": 330, "normal_intensity_km_per_mol": {"r²SCAN+rVV10": 0.0, "rev-vdW-DF2": 0.2}}, {"assignment": "symmetric Ge–B stretch of BH₂ on two Ge", "at": "B83", "modes": 1, "harmonic_per_cm": {"r²SCAN+rVV10": 428}, "harmonic_with_D_per_cm": 408, "normal_intensity_km_per_mol": {"r²SCAN+rVV10": 0.4}, "bond_Å": {"r²SCAN+rVV10": 2.196, "rev-vdW-DF2": 2.301, "PBEsol": 2.199}, "force_constant_eV_per_Å2": 4.6}, {"assignment": "antisymmetric Ge–B stretch of BH₂ on two Ge", "at": "B83", "share_percent": 77, "mixed_with": "motion of the slab's own bonds (16%)", "modes": 1, "harmonic_per_cm": {"r²SCAN+rVV10": 308, "rev-vdW-DF2": 266, "PBEsol": 308}, "harmonic_with_D_per_cm": 288, "normal_intensity_km_per_mol": {"r²SCAN+rVV10": 0.7, "rev-vdW-DF2": 0.1, "PBEsol": 0.6}, "bond_Å": {"r²SCAN+rVV10": 2.276, "rev-vdW-DF2": 2.262, "PBEsol": 2.234}, "force_constant_eV_per_Å2": 4.1}], "agreement": "rev-vdW-DF2's wavenumbers lie a mean 4.7% below r²SCAN+rVV10's, and it agrees on the order of 9 of 9 pairs of bands 20 to 200 cm⁻¹ apart. PBEsol's wavenumbers lie a mean 3.1% below r²SCAN+rVV10's, and it agrees on the order of 6 of 6 pairs of bands 20 to 200 cm⁻¹ apart.", "positions_Å": "Ge4 2.10 4.52 13.66; Ge5 5.98 4.26 13.92; Ge7 -0.01 5.71 13.88; Ge8 4.13 5.83 14.19; H76 6.03 3.34 15.16; H78 0.06 6.58 15.15; B83 2.95 4.95 15.78; H86 2.18 3.94 15.30; H87 2.18 5.68 16.33; H88 3.78 4.30 16.34"}, "difference_spectrum": {"about": "r²SCAN+rVV10's harmonic spectrum of the moving groups alone, after the step less before, for a field along the normal, with Gaussian lines 20 cm⁻¹ wide at half height. These are its largest peaks above 1130 cm⁻¹ that come from the bands given, each as the km/mol of one line of the same height. A band that only shifts makes a loss beside a gain, though one of the two can be too low or too weak to be listed. Gases aren't included. Nor are any groups that were held, whose intensities can change by as much or more, as an adsorbate screens or turns them.", "peaks": [{"per_cm": 2653, "gain": 1.4, "mostly": "antisymmetric B–H stretch of BH₂ on two Ge"}, {"per_cm": 2538, "gain": 20, "mostly": "symmetric B–H stretch of BH₂ on two Ge"}, {"per_cm": 2070, "mostly": "Ge–H stretch of GeH on three Ge"}, {"per_cm": 2051, "mostly": "Ge–H stretch of GeH on three Ge"}, {"per_cm": 2021, "mostly": "Ge–H stretch of GeH on three Ge"}, {"per_cm": 1579, "mostly": "symmetric stretch of H on B and Ge"}, {"per_cm": 1393, "mostly": "antisymmetric stretch of H on B and Ge"}], "held_groups": "By PBEsol's forces in fields of ±0.1 V/Å, and with each bond as a local mode, the held bonds' stretches' summed normal intensity goes from 119 to 106 km/mol for 8 Ge–H."}, "run_times": ["r²SCAN+rVV10 relaxation in VASP, after a rough warm-up in PBEsol, 2 runs (82 to 86 atoms): 954 to 1,062 s each on 32 vCPUs (AMD EPYC).", "r²SCAN+rVV10 force constants and dipole derivatives by finite differences in VASP, after a rough warm-up in PBEsol, 4 runs (82 to 86 atoms): 4,873 to 10,020 s each on 32 vCPUs (AMD EPYC).", "r²SCAN+rVV10 forces in two fields along the normal in VASP, after a rough warm-up in PBEsol, 2 runs (82 to 86 atoms): 732 to 773 s each on 32 vCPUs (AMD EPYC).", "rev-vdW-DF2 relaxation in VASP, after a rough warm-up in PBEsol, 2 runs (82 to 86 atoms): 1,364 to 3,118 s each on 16 vCPUs (AMD EPYC, Intel Xeon).", "rev-vdW-DF2 force constants and dipole derivatives by finite differences in VASP, after a rough warm-up in PBEsol, 3 runs (82 to 86 atoms): 4,906 to 7,509 s each on 16 vCPUs (AMD EPYC, Intel Xeon).", "rev-vdW-DF2 forces in two fields along the normal in VASP, after a rough warm-up in PBEsol, 2 runs (82 to 86 atoms): 642 to 844 s each on 16 vCPUs (AMD EPYC).", "PBEsol relaxation in VASP, after a rough warm-up in PBEsol, 2 runs (82 to 86 atoms): 466 to 1,132 s each on 16 vCPUs (AMD EPYC).", "PBEsol force constants and dipole derivatives by finite differences in VASP, after a rough warm-up in PBEsol, 3 runs (82 to 86 atoms): 2,732 to 3,869 s each on 16 vCPUs (AMD EPYC).", "PBEsol Born charges by perturbation theory in VASP, after a rough warm-up in PBEsol, 2 runs (82 to 86 atoms): 1,501 to 1,838 s each on 16 vCPUs (Intel Xeon).", "PBEsol forces in two fields along the normal in VASP, after a rough warm-up in PBEsol, 2 runs (82 to 86 atoms): 451 to 848 s each on 16 vCPUs (AMD EPYC)."]}